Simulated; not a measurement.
{"series": "the step the O vacancy + H₂ → 2 H on its cations, at the O vacancy of amorphous InGa₃Zn₂O₈ in a stack of amorphous HfO₂ on amorphous InGa₃Zn₂O₈, by its depth at interface 2, amorphous InGa₃Zn₂O₈ over amorphous HfO₂", "what_changes": "its depth, and with it the local bonds and strain, which differ from site to site", "about": "These values are gathered from the members' own records, and the series may have further members that aren't given here. A pair of members is compared in the methods that have both. The methods disagree on it if two put it in opposite orders, each by more than any stated margin, and it's otherwise too close to tell if one is within that margin. Signs are counted likewise. A percentage is null where the mean size is within the margin. Agreement between methods doesn't show that they're right.", "quantities": [{"quantity": "the barrier from the start, in eV", "methods_and_checks": ["Plane-wave PAW DFT, with waves that fade out about a cutoff of 510 eV and end at 561, the one k-point (¼, ¼, ¼) and 0.01 eV of Gaussian smearing. A learned potential proposed each route, and r²SCAN and HSE06 each relaxed its ends and its elastic band, unless a member's note says otherwise. The other hybrids are single points on HSE06's path, and the other functionals on r²SCAN's. Each member has its own lowest route, so the partner atoms can differ, as well as what the series changes. A route has a start and an end. Each is this route's own local minimum, with the reactants or the products side by side, and their lowest form can lie well under it. A site alone was relaxed once from the clean stack's structure, with no search for lower forms. Against 10 measured activation energies of H₂'s reaction with dangling bonds and of the H's loss, with zero-point terms, HSE06 was 0.35 eV off on average (16% of their size). That missed our marks, but beat predicting no change between like cases. The others' mean misses were: HISS 0.36 eV (17%), r²SCAN 0.39 eV (18%). At the Si and Ge of a channel, its barriers counted from H₂ in the gas were on average 0.33 eV too low (21%), and its energies to free an H atom 0.48 eV too high (18%). Some of the measured barriers count from H₂ dissolved in the oxide, which could move that first error by 0.1 eV (6%) either way. Those are all in Si, SiGe, SiC or SiO₂, and no other material's, passivant's or step's energy was checked."], "members": [{"member": "at a depth of 1.7 Å (O133, which was bonded to two Ga, one In and one Zn)", "note": "In HSE06 the program warned that an end may lie above its minimum, which would make the barrier from it too low. In r²SCAN another route's start, with the reactants placed otherwise, lies 0.51 eV under this one's, so the barrier from there is that much higher.", "HSE06": 0.72, "HISS": 0.74, "r²SCAN": 0.69, "r²SCAN+rVV10": 0.69, "RPBE": 0.76}, {"member": "at a depth of 2.6 Å (O102, which was bonded to one Ga, one In and one Zn)", "note": "In HSE06 and r²SCAN the start's H₂ is stretched, so it is bound to the site and not free.", "HSE06": 0.42, "HISS": 0.45, "r²SCAN": 0.38, "r²SCAN+rVV10": 0.38, "RPBE": 0.44}, {"member": "at a depth of 6.3 Å (O122, which was bonded to three Ga and one Zn)", "note": "The two paths differ in whether O67–Hf145 and Ga14–O115 change, so some of the functionals' spread may come from that.", "HSE06": 1.06, "HISS": 1.05, "r²SCAN": 1.04, "r²SCAN+rVV10": 1.04, "RPBE": 1.21}], "agreement": {"margin": 0.05, "all methods": {"on_each_member's_sign": {"agree": 3, "disagree": 0}, "on_each_pair's_order": {"agree": 3, "disagree": 0}}, "HISS against HSE06": {"on_each_member's_sign": {"agree": 3, "disagree": 0}, "on_each_pair's_order": {"agree": 3, "disagree": 0}, "mean_difference": 0.0133, "mean_absolute_difference_as_percent_of_the_mean_size": 2.7, "mean_absolute_difference_in_changes_between_members_as_percent_of_their_mean_size": 6.3}, "r²SCAN against HSE06": {"on_each_member's_sign": {"agree": 3, "disagree": 0}, "on_each_pair's_order": {"agree": 3, "disagree": 0}, "mean_difference": -0.03, "mean_absolute_difference_as_percent_of_the_mean_size": 4.1, "mean_absolute_difference_in_changes_between_members_as_percent_of_their_mean_size": 3.1}, "r²SCAN+rVV10 against HSE06": {"on_each_member's_sign": {"agree": 3, "disagree": 0}, "on_each_pair's_order": {"agree": 3, "disagree": 0}, "mean_difference": -0.03, "mean_absolute_difference_as_percent_of_the_mean_size": 4.1, "mean_absolute_difference_in_changes_between_members_as_percent_of_their_mean_size": 3.1}, "RPBE against HSE06": {"on_each_member's_sign": {"agree": 3, "disagree": 0}, "on_each_pair's_order": {"agree": 3, "disagree": 0}, "mean_difference": 0.07, "mean_absolute_difference_as_percent_of_the_mean_size": 9.5, "mean_absolute_difference_in_changes_between_members_as_percent_of_their_mean_size": 20.3}}}, {"quantity": "the reverse barrier, in eV", "methods_and_checks": ["Plane-wave PAW DFT, with waves that fade out about a cutoff of 510 eV and end at 561, the one k-point (¼, ¼, ¼) and 0.01 eV of Gaussian smearing. A learned potential proposed each route, and r²SCAN and HSE06 each relaxed its ends and its elastic band, unless a member's note says otherwise. The other hybrids are single points on HSE06's path, and the other functionals on r²SCAN's. Each member has its own lowest route, so the partner atoms can differ, as well as what the series changes. A route has a start and an end. Each is this route's own local minimum, with the reactants or the products side by side, and their lowest form can lie well under it. A site alone was relaxed once from the clean stack's structure, with no search for lower forms. Against 10 measured activation energies of H₂'s reaction with dangling bonds and of the H's loss, with zero-point terms, HSE06 was 0.35 eV off on average (16% of their size). That missed our marks, but beat predicting no change between like cases. The others' mean misses were: HISS 0.36 eV (17%), r²SCAN 0.39 eV (18%). At the Si and Ge of a channel, its barriers counted from H₂ in the gas were on average 0.33 eV too low (21%), and its energies to free an H atom 0.48 eV too high (18%). Some of the measured barriers count from H₂ dissolved in the oxide, which could move that first error by 0.1 eV (6%) either way. Those are all in Si, SiGe, SiC or SiO₂, and no other material's, passivant's or step's energy was checked."], "members": [{"member": "at a depth of 1.7 Å (O133, which was bonded to two Ga, one In and one Zn)", "note": "In HSE06 the program warned that an end may lie above its minimum, which would make the barrier from it too low. In r²SCAN another route's start, with the reactants placed otherwise, lies 0.51 eV under this one's, so the barrier from there is that much higher.", "HSE06": 0.8, "HISS": 0.96, "r²SCAN": 0.71, "r²SCAN+rVV10": 0.7, "RPBE": 0.61}, {"member": "at a depth of 2.6 Å (O102, which was bonded to one Ga, one In and one Zn)", "note": "In HSE06 and r²SCAN the start's H₂ is stretched, so it is bound to the site and not free.", "HSE06": 1.2, "HISS": 1.35, "r²SCAN": 1.17, "r²SCAN+rVV10": 1.17, "RPBE": 1.01}, {"member": "at a depth of 6.3 Å (O122, which was bonded to three Ga and one Zn)", "note": "The two paths differ in whether O67–Hf145 and Ga14–O115 change, so some of the functionals' spread may come from that.", "HSE06": 1.18, "HISS": 1.39, "r²SCAN": 1.11, "r²SCAN+rVV10": 1.1, "RPBE": 0.87}], "agreement": {"margin": 0.05, "all methods": {"on_each_member's_sign": {"agree": 3, "disagree": 0}, "on_each_pair's_order": {"agree": 2, "disagree": 0, "too_close_to_tell": 1}}, "HISS against HSE06": {"on_each_member's_sign": {"agree": 3, "disagree": 0}, "on_each_pair's_order": {"agree": 2, "disagree": 0, "too_close_to_tell": 1}, "mean_difference": 0.173, "mean_absolute_difference_as_percent_of_the_mean_size": 16.4, "mean_absolute_difference_in_changes_between_members_as_percent_of_their_mean_size": 15.0}, "r²SCAN against HSE06": {"on_each_member's_sign": {"agree": 3, "disagree": 0}, "on_each_pair's_order": {"agree": 2, "disagree": 0, "too_close_to_tell": 1}, "mean_difference": -0.0633, "mean_absolute_difference_as_percent_of_the_mean_size": 6.0, "mean_absolute_difference_in_changes_between_members_as_percent_of_their_mean_size": 15.0}, "r²SCAN+rVV10 against HSE06": {"on_each_member's_sign": {"agree": 3, "disagree": 0}, "on_each_pair's_order": {"agree": 2, "disagree": 0, "too_close_to_tell": 1}, "mean_difference": -0.07, "mean_absolute_difference_as_percent_of_the_mean_size": 6.6, "mean_absolute_difference_in_changes_between_members_as_percent_of_their_mean_size": 17.5}, "RPBE against HSE06": {"on_each_member's_sign": {"agree": 3, "disagree": 0}, "on_each_pair's_order": {"agree": 2, "disagree": 0, "too_close_to_tell": 1}, "mean_difference": -0.23, "mean_absolute_difference_as_percent_of_the_mean_size": 21.7, "mean_absolute_difference_in_changes_between_members_as_percent_of_their_mean_size": 30.0}}}, {"quantity": "the reaction energy, in eV", "methods_and_checks": ["Plane-wave PAW DFT, with waves that fade out about a cutoff of 510 eV and end at 561, the one k-point (¼, ¼, ¼) and 0.01 eV of Gaussian smearing. A learned potential proposed each route, and r²SCAN and HSE06 each relaxed its ends and its elastic band, unless a member's note says otherwise. The other hybrids are single points on HSE06's path, and the other functionals on r²SCAN's. Each member has its own lowest route, so the partner atoms can differ, as well as what the series changes. A route has a start and an end. Each is this route's own local minimum, with the reactants or the products side by side, and their lowest form can lie well under it. A site alone was relaxed once from the clean stack's structure, with no search for lower forms. Against 10 measured activation energies of H₂'s reaction with dangling bonds and of the H's loss, with zero-point terms, HSE06 was 0.35 eV off on average (16% of their size). That missed our marks, but beat predicting no change between like cases. The others' mean misses were: HISS 0.36 eV (17%), r²SCAN 0.39 eV (18%). At the Si and Ge of a channel, its barriers counted from H₂ in the gas were on average 0.33 eV too low (21%), and its energies to free an H atom 0.48 eV too high (18%). Some of the measured barriers count from H₂ dissolved in the oxide, which could move that first error by 0.1 eV (6%) either way. Those are all in Si, SiGe, SiC or SiO₂, and no other material's, passivant's or step's energy was checked."], "members": [{"member": "at a depth of 1.7 Å (O133, which was bonded to two Ga, one In and one Zn)", "note": "In HSE06 the program warned that an end may lie above its minimum, which would make the barrier from it too low. In r²SCAN another route's start, with the reactants placed otherwise, lies 0.51 eV under this one's, so the barrier from there is that much higher.", "HSE06": -0.08, "HISS": -0.22, "r²SCAN": -0.03, "r²SCAN+rVV10": -0.01, "RPBE": 0.15}, {"member": "at a depth of 2.6 Å (O102, which was bonded to one Ga, one In and one Zn)", "note": "In HSE06 and r²SCAN the start's H₂ is stretched, so it is bound to the site and not free.", "HSE06": -0.78, "HISS": -0.9, "r²SCAN": -0.79, "r²SCAN+rVV10": -0.78, "RPBE": -0.56}, {"member": "at a depth of 6.3 Å (O122, which was bonded to three Ga and one Zn)", "note": "The two paths differ in whether O67–Hf145 and Ga14–O115 change, so some of the functionals' spread may come from that.", "HSE06": -0.12, "HISS": -0.34, "r²SCAN": -0.07, "r²SCAN+rVV10": -0.06, "RPBE": 0.34}], "agreement": {"margin": 0.05, "all methods": {"on_each_member's_sign": {"agree": 1, "disagree": 2}, "on_each_pair's_order": {"agree": 2, "disagree": 1}}, "HISS against HSE06": {"on_each_member's_sign": {"agree": 3, "disagree": 0}, "on_each_pair's_order": {"agree": 2, "disagree": 0, "too_close_to_tell": 1}, "mean_difference": -0.16, "mean_absolute_difference_as_percent_of_the_mean_size": 49.0, "mean_absolute_difference_in_changes_between_members_as_percent_of_their_mean_size": 14.3}, "r²SCAN against HSE06": {"on_each_member's_sign": {"agree": 2, "disagree": 0, "too_close_to_tell": 1}, "on_each_pair's_order": {"agree": 2, "disagree": 0, "too_close_to_tell": 1}, "mean_difference": 0.03, "mean_absolute_difference_as_percent_of_the_mean_size": 11.2, "mean_absolute_difference_in_changes_between_members_as_percent_of_their_mean_size": 8.6}, "r²SCAN+rVV10 against HSE06": {"on_each_member's_sign": {"agree": 2, "disagree": 0, "too_close_to_tell": 1}, "on_each_pair's_order": {"agree": 2, "disagree": 0, "too_close_to_tell": 1}, "mean_difference": 0.0433, "mean_absolute_difference_as_percent_of_the_mean_size": 13.3, "mean_absolute_difference_in_changes_between_members_as_percent_of_their_mean_size": 10.0}, "RPBE against HSE06": {"on_each_member's_sign": {"agree": 1, "disagree": 2}, "on_each_pair's_order": {"agree": 2, "disagree": 0, "too_close_to_tell": 1}, "mean_difference": 0.303, "mean_absolute_difference_as_percent_of_the_mean_size": 92.9, "mean_absolute_difference_in_changes_between_members_as_percent_of_their_mean_size": 34.3}}}]}